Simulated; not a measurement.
{"material": "amorphous SiO₂/largely crystalline HfO₂ with an oxide layer of 75% Li and 25% Th", "family": "dipole layers between amorphous silica and largely crystalline hafnia", "design": {"dopant": "Th", "codopant": "Li", "share": 75}, "added_cations_1e14_per_cm2": {"Li": 5.44, "Th": 1.81}, "method": "Learned potentials made this structure. NEP89 quenched the two films, and PET-MAD relaxed them, and then, with every mass set to 25 u, melted the middle of the stack at 5000 K, held it at 3200 K for 4.5 ps, cooled it to 1400 K in 9 ps and then to 100 K, and relaxed it. r²SCAN at 500 eV (PAW, Γ point, dipole correction) then relaxed it for up to 12 steps, towards 0.12 eV/Å. Atoms tagged 0 stayed where the potentials put them, and those tagged 2 moved as one body. The undoped stacks' and crystalline oxides' values were calculated beforehand in the DFT code, with the same PAW files. A threshold shift is the vacuum step of a blank, which is the same stack with a layer of HfO₂, less this stack's.", "check_against_measurements": "This method missed its check: for six elements, differences between mean shifts were 0.32 V off, where 0.25 was allowed and predicting no change gives 0.44. That supports a large change's direction, and not its size. The other quantities are unchecked. No measured shift was compared for Li. No measured shift was compared for Th.", "limits": "There is no silicon channel, gate metal or fixed charge, and the layer was put at the interface by hand. The potentials have no explicit long-range electrostatics. PET-MAD's energies favour large dipoles more than r²SCAN's do, so it probably exaggerates differences between layers. The slab's free faces can set its gap. The melt's height is fixed by an assumed volume for each oxide, which the added thickness mostly repeats.", "note": "This is one small glass. Its step scatters from glass to glass by 0.6 to 1.2 V, depending on the layer, so only the mean of many is a prediction. A state's shares are as the DFT code divides it among the atoms, and another division would give other shares.", "zero_of_the_shifts": "The blank only adds HfO₂ to HfO₂, which should shift nothing, yet its vacuum step lies 0.26 ± 0.05 V from that of the stack with no layer, for an unknown cause. So the zero of these shifts is unsure by about that much, and those from the blank were mostly more negative than the measured ones.", "threshold_shift_of_all_cells_V": {"mean": -0.895, "standard_error": 0.072, "cells": 128, "mean_from_the_stack_with_no_layer": -0.631}, "r2SCAN": {"vacuum_step_hafnia_less_silica_eV": -1.172, "slab_gap_eV": 4.329, "highest_filled_state_shares": {"Si": 0.0, "O": 0.95, "Hf": 0.05, "Th": 0.0, "Li": 0.0}, "lowest_empty_state_shares": {"Si": 0.01, "O": 0.45, "Hf": 0.32, "Th": 0.21, "Li": 0.01}, "threshold_shift_V": -0.429, "largest_force_left_eV_per_angstrom": 0.112, "dopants": {"Li": {"effective_coordination_number": 2.81, "oxygen_bond_angstrom": 1.934, "share_of_its_oxygens_on_Si": 0.5, "share_of_its_oxygens_on_Hf": 0.56}, "Th": {"effective_coordination_number": 4.21, "oxygen_bond_angstrom": 2.263, "share_of_its_oxygens_on_Si": 0.62, "share_of_its_oxygens_on_Hf": 0.38}}, "Si_O_Si_bridges": 42, "oxygens_on_one_Si": 12, "O_O_bonds": 0}, "structure_from_the_learned_potentials": {"cell_angstrom": [10.5, 10.5, 28.0], "elements": "Si Si Si Si O Si O O O O O O O O Si O Si O O O O Si Si O Si O Si Si O Si O Si O O Si O O Si Si O Si O O O Si O Si O O O O O O O O Si O O O Si O O O O O O Si O O O Si O O O O Hf Hf Hf O O Hf O Hf O Hf O O Hf O O Hf Hf O O Hf Hf O O Hf Hf O O O O Hf O O Hf O Hf O O Hf O O O O O O O Hf O O O O Hf Hf O O O O O Hf Hf O O O O O O O O Hf Hf O O Th O O Li Th O O Li Li Li Li Li O", "tags": "101101010100101010011001100100000010100100011100110111110010110101011110122222222111122111122121111111221112212121212212111211212211122212122222111111111111111", "positions_angstrom": [[5.857, 0.038, 11.541], [0.029, 0.477, 6.229], [5.449, 2.853, 11.951], [1.355, 0.991, 9.862], [0.359, 4.674, 5.59], [0.246, 2.344, 12.197], [9.82, 3.483, 7.612], [0.186, 1.899, 10.582], [0.684, 6.24, 7.8], [6.888, 9.548, 12.267], [0.181, 1.954, 5.578], [3.672, 9.9, 7.881], [10.19, 7.61, 9.952], [10.15, 7.222, 5.601], [4.316, 3.992, 9.479], [7.643, 7.976, 5.679], [10.31, 6.185, 9.175], [6.54, 6.491, 7.477], [8.519, 3.264, 5.309], [5.457, 10.321, 9.97], [2.153, 9.128, 12.753], [5.299, 6.483, 8.489], [2.772, 0.63, 7.28], [4.338, 2.527, 13.073], [7.42, 8.142, 12.937], [7.267, 3.893, 7.531], [9.726, 9.904, 8.75], [1.851, 4.788, 11.202], [4.418, 3.445, 7.98], [9.18, 8.419, 6.105], [9.658, 9.838, 5.43], [4.358, 3.107, 6.41], [4.987, 6.878, 5.398], [2.139, 1.494, 8.508], [8.433, 2.29, 14.243], [1.559, 10.446, 6.438], [4.473, 10.371, 12.391], [0.732, 6.16, 6.17], [6.57, 6.749, 5.888], [5.214, 7.97, 9.072], [3.713, 6.039, 6.061], [9.44, 8.628, 7.724], [3.912, 6.239, 7.665], [4.858, 2.865, 10.448], [4.371, 9.322, 9.268], [0.738, 1.137, 13.112], [8.556, 4.02, 8.486], [9.779, 0.637, 7.674], [6.469, 1.542, 11.694], [8.135, 7.481, 11.577], [2.232, 6.563, 5.668], [1.214, 3.65, 12.193], [5.324, 5.32, 9.62], [10.053, 9.219, 12.024], [8.19, 3.414, 9.897], [9.213, 8.489, 10.905], [7.074, 5.351, 5.238], [8.817, 5.601, 8.809], [9.172, 2.603, 12.73], [9.993, 3.36, 6.001], [0.581, 5.373, 10.358], [2.468, 0.808, 11.012], [3.708, 4.437, 5.713], [0.682, 10.059, 9.461], [3.584, 1.677, 6.321], [2.678, 5.84, 12.141], [7.146, 3.866, 5.907], [2.818, 4.3, 9.983], [3.272, 8.964, 10.431], [8.626, 9.708, 9.921], [3.022, 9.97, 11.746], [5.812, 2.971, 5.676], [1.095, 2.932, 19.182], [0.768, 6.626, 22.709], [7.771, 6.626, 22.702], [4.271, 0.007, 21.231], [6.02, 2.672, 22.332], [7.77, 0.009, 21.233], [6.02, 4.142, 20.939], [9.523, 6.67, 20.746], [9.52, 2.671, 22.338], [9.243, 5.901, 16.868], [6.1, 6.72, 18.593], [4.109, 7.409, 15.066], [2.58, 1.678, 18.679], [6.022, 6.67, 20.746], [9.521, 4.142, 20.948], [0.811, 9.333, 17.243], [2.545, 8.393, 17.074], [4.177, 0.317, 19.071], [10.204, 10.056, 13.824], [7.771, 5.257, 21.229], [7.766, 3.819, 22.759], [0.624, 5.518, 19.069], [0.771, 5.259, 21.234], [9.453, 6.871, 18.626], [2.496, 5.466, 17.245], [3.823, 10.332, 15.42], [7.597, 9.424, 17.583], [0.823, 4.076, 17.668], [6.271, 7.099, 13.345], [6.408, 2.738, 17.161], [2.517, 1.422, 20.749], [2.519, 9.395, 20.948], [4.51, 8.771, 16.489], [6.432, 7.978, 16.81], [2.439, 2.862, 16.98], [0.768, 0.009, 21.235], [6.022, 1.419, 20.749], [4.223, 4.312, 17.352], [2.517, 6.673, 20.751], [9.143, 0.946, 14.825], [4.27, 5.258, 21.23], [5.937, 0.047, 16.978], [4.272, 6.624, 22.704], [7.628, 0.34, 19.025], [9.519, 9.394, 20.943], [4.271, 3.817, 22.757], [4.45, 7.945, 18.458], [6.021, 9.391, 20.942], [5.865, 1.388, 18.6], [9.489, 3.252, 17.647], [4.454, 4.094, 15.327], [0.77, 1.376, 22.71], [8.442, 3.652, 15.126], [7.912, 4.238, 16.964], [2.52, 2.671, 22.335], [7.729, 8.023, 19.004], [7.769, 9.068, 22.759], [0.767, 9.069, 22.76], [6.03, 5.346, 17.115], [4.292, 5.538, 19.098], [2.608, 6.958, 18.611], [2.519, 7.921, 22.336], [4.271, 9.066, 22.758], [0.77, 3.819, 22.762], [1.062, 0.316, 18.51], [7.77, 1.376, 22.708], [4.342, 2.831, 18.721], [4.27, 1.375, 22.704], [2.52, 4.144, 20.946], [9.52, 1.422, 20.752], [6.021, 7.92, 22.332], [9.519, 7.92, 22.332], [6.864, 1.865, 14.184], [0.839, 9.406, 15.248], [4.928, 1.735, 15.057], [0.732, 7.951, 18.739], [9.372, 8.697, 17.063], [1.894, 7.634, 11.632], [4.581, 5.729, 13.705], [7.832, 5.414, 19.054], [6.047, 4.312, 12.317], [8.242, 2.028, 10.976], [8.769, 7.383, 15.597], [2.596, 9.074, 14.511], [7.269, 4.838, 10.873], [9.838, 2.154, 19.112], [8.489, 8.524, 14.102]]}, "structure_after_r2SCAN": {"cell_angstrom": [10.5, 10.5, 28.0], "elements": "Si Si Si Si O Si O O O O O O O O Si O Si O O O O Si Si O Si O Si Si O Si O Si O O Si O O Si Si O Si O O O Si O Si O O O O O O O O Si O O O Si O O O O O O Si O O O Si O O O O Hf Hf Hf O O Hf O Hf O Hf O O Hf O O Hf Hf O O Hf Hf O O Hf Hf O O O O Hf O O Hf O Hf O O Hf O O O O O O O Hf O O O O Hf Hf O O O O O Hf Hf O O O O O O O O Hf Hf O O Th O O Li Th O O Li Li Li Li Li O", "tags": "101101010100101010011001100100000010100100011100110111110010110101011110122222222111122111122121111111221112212121212212111211212211122212122222111111111111111", "positions_angstrom": [[5.902, -0.028, 11.551], [0.029, 0.477, 6.229], [5.545, 2.798, 11.882], [1.382, 0.949, 9.858], [0.359, 4.674, 5.59], [0.266, 2.284, 12.205], [9.82, 3.483, 7.612], [0.218, 1.836, 10.596], [0.684, 6.24, 7.8], [6.898, 9.465, 12.302], [0.181, 1.954, 5.578], [3.672, 9.9, 7.881], [10.236, 7.596, 9.945], [10.15, 7.222, 5.601], [4.348, 3.97, 9.482], [7.643, 7.976, 5.679], [10.322, 6.168, 9.174], [6.54, 6.491, 7.477], [8.519, 3.264, 5.309], [5.479, 10.287, 9.983], [2.195, 9.073, 12.746], [5.299, 6.483, 8.489], [2.772, 0.63, 7.28], [4.352, 2.492, 12.923], [7.513, 8.079, 12.958], [7.267, 3.893, 7.531], [9.726, 9.904, 8.75], [1.859, 4.737, 11.201], [4.418, 3.445, 7.98], [9.18, 8.419, 6.105], [9.658, 9.838, 5.43], [4.358, 3.107, 6.41], [4.987, 6.878, 5.398], [2.139, 1.494, 8.508], [8.414, 2.168, 14.188], [1.559, 10.446, 6.438], [4.508, 10.331, 12.406], [0.732, 6.16, 6.17], [6.57, 6.749, 5.888], [5.238, 7.977, 9.043], [3.713, 6.039, 6.061], [9.44, 8.628, 7.724], [3.912, 6.239, 7.665], [5.013, 2.836, 10.362], [4.387, 9.314, 9.258], [0.837, 1.143, 13.162], [8.556, 4.02, 8.486], [9.779, 0.637, 7.674], [6.54, 1.464, 11.659], [8.238, 7.462, 11.591], [2.232, 6.563, 5.668], [1.167, 3.637, 12.2], [5.297, 5.335, 9.63], [10.117, 9.264, 11.995], [8.234, 3.394, 9.898], [9.285, 8.487, 10.905], [7.074, 5.351, 5.238], [8.817, 5.601, 8.809], [9.168, 2.448, 12.675], [9.993, 3.36, 6.001], [0.614, 5.33, 10.323], [2.511, 0.754, 10.992], [3.708, 4.437, 5.713], [0.7, 10.03, 9.431], [3.584, 1.677, 6.321], [2.698, 5.79, 12.117], [7.146, 3.866, 5.907], [2.849, 4.174, 10.036], [3.313, 8.918, 10.433], [8.647, 9.697, 9.934], [3.058, 9.924, 11.742], [5.812, 2.971, 5.676], [1.275, 2.726, 18.992], [0.935, 6.391, 22.537], [7.938, 6.39, 22.53], [4.438, -0.228, 21.06], [6.187, 2.436, 22.16], [7.937, -0.226, 21.061], [6.187, 3.907, 20.767], [9.689, 6.435, 20.574], [9.686, 2.436, 22.167], [9.54, 5.63, 16.736], [6.241, 6.533, 18.432], [4.2, 7.362, 14.962], [2.744, 1.464, 18.51], [6.188, 6.434, 20.574], [9.688, 3.907, 20.776], [0.945, 9.135, 17.208], [2.648, 8.189, 16.982], [4.325, 0.069, 18.871], [10.302, 10.028, 13.817], [7.938, 5.021, 21.057], [7.933, 3.584, 22.587], [0.812, 5.296, 18.906], [0.938, 5.023, 21.063], [9.625, 6.66, 18.474], [2.657, 5.247, 17.077], [3.794, 10.222, 15.454], [7.752, 9.19, 17.375], [0.961, 3.862, 17.48], [6.421, 6.987, 13.364], [6.601, 2.56, 17.108], [2.684, 1.187, 20.577], [2.686, 9.16, 20.776], [4.614, 8.657, 16.449], [6.515, 7.784, 16.689], [2.614, 2.62, 16.79], [0.935, -0.226, 21.063], [6.189, 1.184, 20.577], [4.386, 4.103, 17.245], [2.683, 6.438, 20.579], [9.155, 0.848, 14.79], [4.437, 5.022, 21.058], [6.08, -0.159, 16.8], [4.439, 6.388, 22.533], [7.785, 0.08, 18.84], [9.686, 9.158, 20.771], [4.438, 3.581, 22.585], [4.567, 7.723, 18.354], [6.188, 9.156, 20.77], [6.034, 1.15, 18.432], [9.648, 2.983, 17.493], [4.574, 3.958, 15.211], [0.937, 1.141, 22.538], [8.497, 3.554, 15.011], [8.067, 4.031, 16.9], [2.687, 2.436, 22.163], [7.878, 7.804, 18.823], [7.936, 8.832, 22.588], [0.934, 8.834, 22.588], [6.175, 5.155, 16.968], [4.44, 5.315, 18.943], [2.726, 6.714, 18.465], [2.686, 7.686, 22.164], [4.438, 8.831, 22.587], [0.937, 3.584, 22.59], [1.17, 0.105, 18.49], [7.937, 1.141, 22.536], [4.487, 2.594, 18.581], [4.436, 1.139, 22.532], [2.687, 3.908, 20.774], [9.686, 1.187, 20.58], [6.188, 7.684, 22.16], [9.686, 7.685, 22.16], [6.847, 1.763, 14.141], [0.917, 9.329, 15.224], [4.829, 1.601, 14.892], [0.881, 7.739, 18.674], [9.548, 8.403, 16.955], [2.007, 7.557, 11.628], [4.695, 5.636, 13.666], [7.993, 5.192, 18.872], [6.169, 4.232, 12.291], [8.316, 1.933, 10.9], [9.176, 7.135, 15.433], [2.664, 8.896, 14.51], [7.427, 4.783, 10.941], [10.078, 1.795, 18.879], [8.605, 8.465, 14.103]]}, "run_times": ["melt and quench of 2 cells with the learned potential PET-MAD, 64 runs (159 atoms): 2,558 to 6,768 s each on 4 vCPUs (AMD EPYC, Intel Xeon).", "r²SCAN relaxation, 128 runs (159 atoms): 116 to 1,027 s each on 16 vCPUs (AMD EPYC, Intel Xeon).", "HSE06 single point, 4 runs (159 atoms): 545 to 753 s each on 16 vCPUs (Intel Xeon)."]}